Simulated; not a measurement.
{"formula": "CsTiCl5", "space_group": "Imm2", "property": "band gap", "method": {"name": "HSE06, without phonons or spin–orbit coupling, but for the values that name the coupling", "program": "dft", "known_error": "We have no test on such crystals, and in our tests on other compounds of early transition metals HSE06 was usually wider than the measured gap, mostly an edge of absorption, by 0.4 to 1.0 eV."}, "notes": ["Coordinates of k are in the reciprocal axes of the conventional cell."], "values": {"band_gap_eV": 3.87, "gap_type": "indirect", "valence_top_at": "Γ", "conduction_bottom_at": "zone-boundary point k = (0.5, 0.5, 0.5)", "least_direct_gap_eV": 3.93, "least_direct_gap_at": "Γ", "band_gap_with_spin_orbit_eV": 3.86}, "structure": {"cell": {"a": 7.92, "b": 10.309, "c": 6.309}, "sites": [["Cs", "2a", 0, 0, 0], ["Ti", "2b", 0, 0.5, -0.0098], ["Cl", "2b", 0, 0.5, 0.3445], ["Cl", "4c", 0.2077, 0, 0.4939], ["Cl", "4d", 0, 0.3129, 0.8075]], "relaxed_in": "r²SCAN+rVV10", "starting_structure": "a calculated one from the Alexandria database"}, "ground_state": {"method": "r²SCAN+rVV10", "program": "dft", "energy_above_hull_meV_per_atom": 103, "band_gap_eV": 2.81, "magnetic_order": "none"}, "notes_on_the_results": {"notes": ["The gap with spin–orbit coupling is HSE06's, less the 0.01 eV that the coupling takes from the gap in r²SCAN on this structure."]}, "run_times": {"this_property": ["HSE06 single point with band energies (7 atoms, 45 k-points, bands at 5 k-points): 17 s on 16 vCPUs (Intel Xeon).", "r²SCAN single point, 2 runs (7 atoms): 7 s (144 k-points) and 15 s (45 k-points) on 4 vCPUs (Intel Xeon).", "r²SCAN single point with band energies, 2 runs (7 atoms, 45 k-points): 9 s (bands at 32 k-points) and 11 s (bands at 66 k-points) on 4 vCPUs (Intel Xeon).", "r²SCAN+SOC single point with band energies (7 atoms, 45 k-points, with a search for the band edges over many further k-points): 45 s on 16 vCPUs (Intel Xeon).", "Together these used 19 vCPU-minutes.", "Of these, the runs added for a study of the band edges with spin–orbit coupling (methods run: r²SCAN, r²SCAN+SOC) used 15 vCPU-minutes.", "A calculation may also rest on runs that weren't added for it."]}}